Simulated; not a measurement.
{"formula": "TlNiInBr6", "space_group": "P312", "property": "refractive index and optical absorption", "method": {"name": "r²SCAN+U+rVV10 by independent particles, moved to HSE06's gap, without excitons, local fields, phonons or spin–orbit coupling", "program": "dft", "known_error": "We have no test on magnets, and in our tests on 54 other crystals with direct gaps over 1.2 eV, it missed the refractive index measured below the gap by 3% on average."}, "notes": ["In a magnet one shift for all transitions is crude, and those within an ion's own shell, which colour many such crystals, are missing. If p, d or f levels of Tl form a band edge, spin–orbit coupling mixes them, which can brighten a weak or forbidden transition, though not one that parity forbids.", "Spin–orbit coupling, which is left out, narrows the band gap by an estimated 0.07 eV, and may move the onsets by as much.", "The onsets share the error of HSE06's gap. In our tests on 44 magnetic insulators of 3d metals, HSE06 missed the measured gap, mostly an edge of absorption, by 0.7 eV on average, and was usually too wide.", "The remaining notes are on the crystal's structure and ground state.", "In our tests on five chlorides and bromides, the gap in r²SCAN with a U was up to 1.5 eV too narrow.", "r²SCAN+U+rVV10 can choose the wrong magnetic order, or give one to a crystal that really has none."], "caution": "Some of these results are doubtful; see the notes after them.", "values": {"refractive_index_at_long_wavelengths": 2.01, "electronic_permittivity": 4.05, "refractive_index_at_589_nm": 2.09, "refractive_index_at_589_nm_by_polarisation": {"across c": 2.09, "along c": 2.1}, "birefringence_at_long_wavelengths": 0.004, "birefringence_at_589_nm": 0.007, "abbe_number": 16, "onset_of_direct_absorption_at_1_per_μm_eV": 3.24, "onset_above_band_gap_eV": 0.22, "onset_of_direct_absorption_at_10_per_μm_eV": 3.82, "direct_absorption_at_589_nm_per_μm": 0, "efficiency_of_an_ideal_solar_cell_0.5_μm_thick_by_direct_absorption_percent": 2.5}, "structure": {"cell": {"a": 6.767, "c": 7.184}, "sites": [["Tl", "1a", 0, 0, 0], ["Ni", "1d", "1/3", "2/3", 0.5], ["In", "1f", "2/3", "1/3", 0.5], ["Br", "6l", 0.0133, 0.3741, 0.7098]], "relaxed_in": "r²SCAN+U+rVV10 (U = 2.4 eV on Ni)", "starting_structure": "a calculated one from the Alexandria database"}, "ground_state": {"method": "r²SCAN+U+rVV10", "program": "dft", "energy_above_hull_meV_per_atom": 41, "magnetic_order": "antiferromagnetic"}, "notes_on_the_results": {"notes": ["Every transition is moved up by 0.72 eV, which makes the least direct gap 3.12 eV, as in HSE06. The band gap in HSE06 is 3.02 eV, and without phonons nothing is absorbed between the two.", "The transition across r²SCAN+U+rVV10's least direct gap is weak: its Kane energy 2|p|²/m is 0.02 eV, as a mean over polarisations (0.03 across c and 0.00 along c). The first transition at that point whose mean Kane energy is 1 eV or more lies 1.59 eV higher.", "The polarisations' onsets lie close together: their spread, from where one reaches 1 per μm to where all do, is 0.05 eV.", "Up to 10 eV, the mean ε₂, smoothed by 0.1 eV, has peaks of 1.9 at 4.0 eV, 2.3 at 4.6 eV, 5.5 at 6.6 eV and 4.4 at 9.2 eV.", "Sunlight (AM1.5G) offers 1.7 mA/cm² above the band gap of 3.02 eV, of which a film 500 nm thick on a mirror, with no reflection at its front, absorbs 1.0 by direct transitions. With only the radiative loss of a perfect absorber with that gap, a film's efficiency would be 2.5%.", "The order of its spins splits polarisations that the given structure makes alike, so the spread of the onsets is unsure, and the birefringence may owe something to that order."]}, "run_times": {"this_property": ["HSE06 single point with band energies (18 atoms, 18 k-points, bands at 7 k-points, spin-polarised): 1.7 min on 32 vCPUs (Intel Xeon).", "r²SCAN+U+rVV10 single point with independent-particle optics (18 atoms, 96 k-points, 195 bands, k·p interpolation between the k-points, spin-polarised): 3.8 min on 16 vCPUs (Intel Xeon).", "r²SCAN+U+rVV10 single point with independent-particle optics (18 atoms, 96 k-points, 1 k-point for the optics, 45 empty bands, spin-polarised): 5.2 min on 16 vCPUs (Intel Xeon).", "Together these used 3.3 vCPU-hours."]}}